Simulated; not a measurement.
{"formula": "Ba2TmMoO6", "space_group": "I4/mmm", "property": "refractive index and optical absorption", "method": {"name": "r²SCAN+U by independent particles, moved to HSE06's gap, without excitons, local fields, phonons or spin–orbit coupling", "program": "our DFT code", "known_error": "We have no test on magnets or with 4f electrons held in the core, and in our tests on 54 other crystals with direct gaps over 1.2 eV, it missed the refractive index measured below the gap by 3% on average."}, "notes": ["In a magnet one shift for all transitions is crude, and those within an ion's own shell, which colour many such crystals, are missing. The 4f electrons of Tm are held in the core, so every transition from or to them is missing, and the real crystal can absorb light below these onsets.", "The onsets share the error of HSE06's gap. In our one test on a magnet of a 4d or 5d metal HSE06's gap was about 2 eV wider than the measured one, and in 44 magnetic insulators of 3d metals it missed by 0.7 eV on average.", "The remaining notes are on the crystal's structure and ground state.", "Tm is calculated as trivalent, with its 4f electrons held in the core, so their moment and levels are left out. Its PAW file is pslibrary's, regenerated with an added f projector that was set by agreement with VASP.", "Tm's empty 4f level may really lie below the conduction band, and narrow the gap.", "The gap in r²SCAN+U may be too narrow, but a U on Mo or W can also open a gap in a crystal that is really a metal.", "r²SCAN+U can choose the wrong magnetic order, or give one to a crystal that really has none.", "A U can give moments to a compound with one d electron that really has none, as it does the metal SrVO₃, and VO₂, whose ions really pair."], "caution": "Some of these results are doubtful; see the notes after them.", "values": {"refractive_index_at_long_wavelengths": 2.19, "electronic_permittivity": 4.79, "refractive_index_at_589_nm": 2.28, "refractive_index_at_589_nm_by_polarisation": {"across c": 2.26, "along c": 2.32}, "birefringence_at_long_wavelengths": 0.061, "birefringence_at_589_nm": 0.058, "abbe_number": null, "onset_of_direct_absorption_at_1_per_μm_eV": 3.09, "onset_above_band_gap_eV": 1.9, "onset_of_direct_absorption_at_10_per_μm_eV": 3.15, "direct_absorption_at_589_nm_per_μm": 0.098, "efficiency_of_an_ideal_solar_cell_0.5_μm_thick_by_direct_absorption_percent": 3.4}, "structure": {"cell": {"a": 5.948, "c": 8.237}, "sites": [["Ba", "4d", 0, 0.5, 0.25], ["Tm", "2a", 0, 0, 0], ["Mo", "2b", 0, 0, 0.5], ["O", "4e", 0, 0, 0.2681], ["O", "8h", 0.2603, 0.2603, 0]], "relaxed_in": "r²SCAN+U (U = 2.7 eV on Mo)", "starting_structure": "a calculated one from the Alexandria database"}, "ground_state": {"method": "r²SCAN+U", "program": "our DFT code", "energy_above_hull_meV_per_atom": 0, "magnetic_order_without_4f_moments": "antiferromagnetic"}, "notes_on_the_results": {"notes": ["Every transition is moved up by 0.35 eV, which makes the least direct gap 1.19 eV, as in HSE06. That is also its band gap.", "The transition across r²SCAN+U's least direct gap is forbidden or nearly so: its Kane energy 2|p|²/m is under 0.01 eV. The first transition at that point whose mean Kane energy is 1 eV or more lies 2.88 eV higher.", "Direct absorption that is under 1 per μm, but can still matter in a thick piece, begins at the least direct gap of 1.19 eV.", "Some polarisation reaches 1 per μm at 3.08 eV, and at 3.17 eV all of them do, a spread of 0.09 eV. By axis, it is first reached at 3.09 eV across c and 3.17 eV along c.", "Up to 8 eV, the mean ε₂, smoothed by 0.1 eV, has peaks of 1.8 at 3.2 eV, 4.0 at 4.5 eV, 4.0 at 5.1 eV and 8.3 at 7.8 eV.", "Light of 589 nm lies above the direct gap, so the index there is the real part of a complex one, which we haven't tested and which can change fast with the wavelength. The mean index rises by 0.0926 from 656 to 486 nm, for an Abbe number of 13.8, which doesn't count, since the crystal absorbs at or near those wavelengths.", "Sunlight (AM1.5G) offers 40.5 mA/cm² above the band gap of 1.19 eV, of which a film 500 nm thick on a mirror, with no reflection at its front, absorbs 4.4. With only the radiative loss of a perfect absorber with that gap, a film's efficiency would be 3.4%.", "The order of its spins splits polarisations that the given structure makes alike, so the spread of the onsets is unsure, and the birefringence may owe something to that order.", "HSE06 can hold up moments and open a false gap in a compound of a 4d or 5d metal that is really a metal, as many ruthenates and molybdates are.", "The remaining notes are on the crystal's structure and ground state.", "The crystal's relaxation began in space group C2/m with 10 atoms in the primitive cell, and ended within 0.03 Å of the higher symmetry of space group I4/mmm."]}, "run_times": {"this_property": ["Our DFT code, HSE06 single point with band energies, 2 runs (20 atoms, 24 k-points, bands at 7 k-points, spin-polarised): 7.9 to 10 min each on 16 vCPUs (Intel Xeon).", "Our DFT code, PBEsol+U single point, 2 runs (20 atoms, 8 k-points, spin-polarised): 15 to 23 s each on 4 vCPUs (Intel Xeon).", "Our DFT code, PBEsol+U search for the lowest filling of the orbitals (20 atoms, 8 k-points, spin-polarised, light settings): 83 s on 4 vCPUs (Intel Xeon).", "Our DFT code, r²SCAN+U single point with independent-particle optics (20 atoms, 150 k-points, 75-point k-mesh for the optics, 183 bands, k·p interpolation between the k-points, spin-polarised): 2.3 min on 16 vCPUs (Intel Xeon).", "Our DFT code, r²SCAN+U single point with independent-particle optics (20 atoms, 150 k-points, 1 k-point for the optics, 67 empty bands, spin-polarised): 60 s on 16 vCPUs (Intel Xeon).", "Together these used 5.9 vCPU-hours."]}}